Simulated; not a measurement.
{"formula": "Sc2CF2", "space_group": "P-3m1", "property": "point defect", "of": {"defect": "interstitial Sc"}, "method": {"name": "HSE06 supercell at one k-point, with the atoms held where r²SCAN+rVV10 left them after a search in PBEsol, and corrected for its size", "program": "VASP 6.6.1, with our DFT code for the band gap and the permittivities, and pydefect 0.10.1 for the correction"}, "notes": ["Charges from +3 to +1 were calculated, in a supercell of 90 atoms whose images lie 9.9 Å apart. There, at one mean-value k-point, away from Γ, VASP relaxed nine defect structures with PBEsol, and then, with r²SCAN+rVV10, the best at each charge that the defect held. A relaxation stops, often at its first step in the second functional, once it is predicted to gain under 4 meV more in the first or 8 meV in the second, and that gain is counted. One that runs out of steps may have up to 50 meV left. The size correction (after Kumagai and Oba) uses a static permittivity of 10 to 31 by axis.", "VASP then ran HSE06 on four of the defect's structures and on the perfect cell, with the atoms held. Those are the states that were stable in r²SCAN or might become so, with any other spin that lay lowest in PBEsol but that neither of the two could hold, and the hybrid hasn't tested any other charge. The valence-band top is the perfect cell's highest level, moved by r²SCAN's step from its k-point to the true top, and the gap of 1.9 eV is HSE06's by our DFT code.", "Where Sc has a partly filled d or f shell, its levels are less sure, since its structures and spins come from semilocal functionals, and a hybrid too can misplace such a shell.", "Each charge's spin was chosen at a k-point that splits degenerate levels, and in PBEsol unless another came close there, so a higher one may be the true one. Only its likeliest places were calculated, so a lower one may have been missed. Only the nearest neighbours are listed, so longer bonds may be left out.", "The remaining notes are on the crystal's structure and ground state.", "The gap in r²SCAN+rVV10 is typically 20 to 30% too narrow, by our tests."], "caution": "Some of these results are doubtful; see the notes after them.", "structure": {"cell": {"a": 3.302, "c": 6.435}, "sites": [["Sc", "2d", "1/3", "2/3", 0.1954], ["C", "1a", 0, 0, 0], ["F", "2d", "1/3", "2/3", 0.6367]], "relaxed_in": "r²SCAN+rVV10", "starting_structure": "a calculated one from the Open Quantum Materials Database"}, "values": {"host_band_gap_eV": 1.85, "stable_charges": null, "transition_levels": [{"charges": "+3/+2", "above_valence_band_eV": 1.18, "below_conduction_band_eV": 0.67}, {"charges": "+2/+1", "above_valence_band_eV": null, "below_conduction_band_eV": null}, {"charges": "+1/0", "above_valence_band_eV": null, "below_conduction_band_eV": null}]}, "ground_state": {"method": "r²SCAN+rVV10", "program": "our DFT code", "energy_above_hull_meV_per_atom": 0, "magnetic_order": "none"}, "notes_on_the_results": {"notes": ["As the Fermi level rises through the gap, the defect's charge seems to go from +3 to +2, then +1, then 0. (+3/+2) lies 1.18 eV above the valence-band top and 0.67 eV below the conduction-band bottom. (+2/+1) isn't settled: at a charge of +1, a further electron may well be held like the one before it, but this method can't show by how much. (+1/0) isn't settled: at a charge of +1, a further electron may well be held like the one before it, but this method can't show by how much. It isn't known whether the defect can turn negative.", "Counting from the valence-band top, the study from r²SCAN+rVV10's energies, in the same gap, has (+3/+2) at 1.13 eV; (+2/+1) at 1.50 eV; (+1/0) not settled.", "At a charge of +3, it has 6 F at 2.05 Å. At a charge of +2, with one unpaired electron and 75% of the atoms' spin on one Sc, it has 6 F at 2.07 to 2.11 Å.", "These further numbers aren't settled. By HSE06's own states, at +3, +2 and +1, (+2/+1) lies 0.04 eV inside the conduction band."], "on_the_method": {"known_error": "This sort of defect wasn't checked systematically, but donors' levels deeper than 0.1 eV were 0.3 eV from measured ones on average, and anion vacancies' 0.5 eV."}}, "run_times": {"this_property": ["Our DFT code, r²SCAN single point, 2 runs (5 atoms): 3 s (726 k-points) and 4 s (196 k-points) on 4 vCPUs (AMD EPYC).", "Our DFT code, r²SCAN single point with band energies, 2 runs (5 atoms, 196 k-points): 3 s (bands at 132 k-points) and 4 s (bands at 22 k-points) on 4 vCPUs (AMD EPYC).", "Our DFT code, HSE06 single point with band energies (5 atoms, 288 k-points, bands at 1 k-point): 20 s on 16 vCPUs (Intel Xeon).", "Our DFT code, r²SCAN single point with band energies (5 atoms, 375 k-points, bands at 4 k-points): 6 s on 4 vCPUs (Intel Xeon).", "Our DFT code, r²SCAN DFPT Γ-point phonons, permittivity and Born charges with their ground state (5 atoms, 288 k-points, further k-points of its own for the field's response): 47 s on 4 vCPUs (Intel Xeon).", "pydefect, finite-size charge corrections, 22 runs: 2 to 7 s each on 4 vCPUs, summing to 66 s.", "Its runs, timed or not, include those on the perfect crystal, and the semilocal search for the defect's structures."]}}